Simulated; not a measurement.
{"formula": "Cu2GeO4", "space_group": "I4_1/amd", "property": "magnetic ground state among collinear orders", "method": {"name": "r²SCAN", "program": "dft", "known_error": "On insulators without a U in our tests, it told rightly whether a magnet has a net moment or is an antiferromagnet in 124 of 135, missed measured ordered moments by 0.4 μB on average, and gave an order to 9 of 22 that really have none."}, "notes": ["The moments are spins alone, and a site's is that within a sphere whose radius is about 0.4 of its atom's shortest bond."], "caution": "Some of these results are doubtful; see the notes after them.", "values": {"magnetic_order": "antiferromagnetic", "kind_of_order_is_decided_in_this_method": true, "net_moment_μB_per_formula_unit": 0.0, "site_moments_μB": {"Cu": [0.67, -0.67], "O": [0.12, -0.12, 0.0]}, "list_of_orders": [{"order": "the ground state's order (spins opposed in half of the Cu–Cu pairs at 2.78 Å, 3/4 at 3.13 Å and half at 5.61 Å)", "energy_meV_per_magnetic_atom": -22}, {"order": "spins opposed in half of the Cu–Cu pairs at 2.78 Å, 1/4 at 3.13 Å and half at 5.61 Å", "energy_meV_per_magnetic_atom": -19.5}, {"order": "spins opposed in all of the Cu–Cu pairs at 2.78 Å, half at 3.13 Å and all at 5.61 Å", "energy_meV_per_magnetic_atom": -1.2}, {"order": "spins opposed in half of the Cu–Cu pairs at 2.78 Å, half at 3.13 Å and half at 5.61 Å", "energy_meV_per_magnetic_atom": -0.5}, {"order": "parallel spins", "energy_meV_per_magnetic_atom": 0}]}, "structure": {"origin_choice": 2, "cell": {"a": 5.556, "c": 9.809}, "sites": [["Cu", "8c", 0, 0, 0], ["Ge", "4b", 0, 0.25, 0.375], ["O", "16h", 0, 0.0094, 0.73]], "relaxed_in": "r²SCAN", "starting_structure": "a calculated one from the Materials Project"}, "measured": ["The measured magnetic order is antiferromagnetic, with spins up-up-down-down along each chain, at 2 K, by neutron diffraction, on a powder (Zou et al., arXiv:1610.07113, 2016).", "The measured ordered moment of its Cu atoms is about 0.89 μB, at 2 K, by neutron diffraction, on a powder (Zou et al., arXiv:1610.07113, 2016).", "A real order can be non-collinear, or repeat over a longer distance than any of the few arrangements that are calculated.", "An ordered moment that is measured by neutrons includes the orbital part, and in an antiferromagnet is lowered by zero-point fluctuations of the spins, while a calculated one is the spin within a sphere."], "ground_state": {"method": "r²SCAN", "program": "dft", "energy_above_hull_meV_per_atom": 42}, "notes_on_the_results": {"notes": ["By their coarse meshes of k-points, the list's energies can be several meV off.", "Spins are opposed in half of the Cu–Cu pairs at 2.78 Å and in 3/4 at 3.14 Å.", "This is the lowest state found from nine collinear starts. The list's distances and energies, per Cu, are from rougher runs with fewer k-points, on the structure relaxed from parallel spins. With the two compared states relaxed and with the full k-points, this state lies 22 meV per Cu below parallel spins. The list leaves out further states, from 0.0 up.", "Without a U, the gap in r²SCAN of a compound with moments on an open d shell can be several times too narrow."]}}